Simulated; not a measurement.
{"formula": "BaSnO3", "space_group": "Pm-3m", "property": "the elastic constants, and the bulk, shear and Young's moduli, in a hybrid", "method": {"name": "small strains in a hybrid, starting from the crystal as relaxed in r²SCAN0", "program": "dft", "run_in": "r²SCAN0", "as_run": ["The DFT code strained the relaxed crystal in r²SCAN0. Its stresses are corrected for a coarse k-mesh by runs of r²SCAN."], "in_general": "The crystal is strained slightly along each independent direction, in the hybrid that relaxed it and its own magnetic order. Each cell's atoms are relaxed on a coarse k-mesh, and r²SCAN's change of stress on a fine one corrects for that, except in a magnetic or correlated insulator, or where a strain nearly closes r²SCAN's gap. The moduli are Hill's means at 0 K. The DFT code relaxes the crystal and each strained cell's atoms, and gives the stresses. Our own scripts combine them and fit the constants."}, "notes": ["The DFT code strained the relaxed crystal in r²SCAN0. Its stresses are corrected for a coarse k-mesh by runs of r²SCAN."], "structure": {"cell": {"a": 4.101}, "sites": [["Ba", "1a", 0, 0, 0], ["Sn", "1b", 0.5, 0.5, 0.5], ["O", "3c", 0, 0.5, 0.5]], "relaxed_in": "r²SCAN0", "starting_structure": "a measured one from the Crystallography Open Database"}, "values": {"bulk_modulus_in_GPa": 175, "shear_modulus_in_GPa": 111, "Young's_modulus_in_GPa": 275}, "notes_on_the_results": {"notes": ["Elastic constants in GPa (atoms relaxed under strains of about 1%): C₁₁ = 319, C₁₂ = 103, C₄₄ = 113.", "A polycrystal, by Hill's mean: bulk modulus 175 GPa, shear modulus 111 GPa, Young's modulus 275 GPa, Poisson's ratio 0.24.", "Held at the hybrid's lattice and not its own, and with its atoms relaxed, r²SCAN gives a bulk modulus of 176 GPa and a shear modulus of 109 GPa."]}, "run_times": {"this_calculation": ["r²SCAN relaxation in a fixed cell for the elastic constants, 3 runs (5 atoms, 256 k-points, 1 step): 2 to 5 s each on 4 vCPUs (AMD EPYC), summing to 12 s.", "r²SCAN0 relaxation in a fixed cell for the elastic constants, 2 runs (5 atoms, 5×5×5 k-mesh, 1 step): 15 to 17 s each on 16 vCPUs (AMD EPYC).", "r²SCAN single point for the elastic constants, 4 runs (5 atoms): from 2 s to 3 s (both of those: 5×5×5 k-mesh) on 4 vCPUs, summing to 9 s.", "Together these used 9.9 vCPU-minutes."]}}